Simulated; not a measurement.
{"formula": "La2Pt4CuP3", "space_group": "P-4m2", "property": "Bader charges", "method": {"name": "r²SCAN, with Bader's analysis of the density", "program": "our DFT code", "known_error": "In our tests on over 100 crystals, our DFT code's and VASP's mean charges of an element differed by 0.01 e in the median, and by about 0.3 e at most, in perchlorates, where our DFT code's match a calculation with all the electrons."}, "notes": ["Sites are numbered by element in the order of the structure's list, and are given only where an element's atoms differ by 0.05 e or more.", "A Bader charge is not an oxidation state: in a salt it's usually smaller, and in an alloy it also counts how the atoms share the space.", "Our own script averages the atoms' charges, and gives any maximum of the density on a bond between two like atoms of a non-metal or metalloid to those atoms.", "Electrons between the atoms, as in an electride, count as an atom's unless the density has a maximum there.", "The values leave out spin–orbit coupling."], "structure": {"cell": {"a": 4.313, "c": 9.632}, "sites": [["La", "2g", 0, 0.5, 0.252], ["Pt", "1a", 0, 0, 0], ["Pt", "1b", 0.5, 0.5, 0], ["Pt", "2g", 0, 0.5, 0.6223], ["Cu", "1c", 0.5, 0.5, 0.5], ["P", "1d", 0, 0, 0.5], ["P", "2g", 0, 0.5, 0.8688]], "relaxed_in": "r²SCAN", "starting_structure": "a calculated one from the Alexandria database"}, "values": {"mean_charges_e": {"La": 1.66, "Pt": -0.69, "Cu": 0.15, "P": -0.24}, "charges_of_unlike_sites_e": {"Pt1": -0.55, "Pt2": -0.54, "Pt3": -0.83, "P1": -0.29, "P2": -0.22}, "mean_basin_volumes_Å3": {"La": 19.9, "Pt": 20.1, "Cu": 12.2, "P": 15.6}}, "ground_state": {"method": "r²SCAN", "program": "our DFT code", "energy_above_hull_meV_per_atom": 99, "magnetic_order": "none"}, "run_times": {"this_property": ["Our DFT code, r²SCAN single point with Bader charges (10 atoms, 486 k-points): 69 s on 4 vCPUs (Intel Xeon)."]}}